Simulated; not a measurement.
{"material": "amorphous Fe₆₁B₂₉Ti₁₀", "nominal_atomic_percent": {"B": 29.0, "Fe": 61.0, "Ti": 10.0}, "how_its_cells_were_made": "The learned potential PET-OMat-S 1.0 cooled 4 melts of about 100 atoms (starting temperature 2400 to 2700 K) at 67 to 74 K/ps, with its pressure corrected to DFT's, to 45% of their starting temperature, and then to 300 K in a few ps. VASP, in r²SCAN at one k-point, with collinear spin from a ferromagnetic start, then relaxed each glass's atoms and volume at 0 K. So fast a quench leaves more disorder than a real glass has, and the composition may really crystallise or unmix.", "cell": "Number 2 of 4. One cell's values scatter about the glass's.", "atoms_in_the_cell": {"B": 30, "Fe": 62, "Ti": 10}, "structure": {"method": "A learned potential's quench, relaxed in r²SCAN by VASP.", "cubic_cell_side_angstrom": 10.163, "positions_angstrom": {"B": [[4.23, 4.61, 0.98], [9.1, 7.33, 7.8], [2.76, 7.02, 2.38], [4.54, 4.11, 2.82], [9.81, 1.42, 2.49], [8.5, 0.68, 6.2], [2.49, 9.89, 4.69], [6.59, 5.54, 8.08], [1.64, 9.81, 7.57], [1.47, 6.79, 5.6], [0.38, 8.59, 7.51], [8.47, 7.09, 0.93], [2.92, 5.99, 8.71], [8.5, 8.82, 0.97], [5.18, 2.98, 5.21], [3.85, 9.9, 9.84], [5.28, 5.74, 6.74], [0.89, 3.79, 0.8], [6.31, 5.77, 5.38], [3.51, 1.82, 7.63], [2.29, 4.51, 4.55], [9.73, 9.96, 3.43], [0.36, 0.83, 10.02], [1.61, 2.95, 5.29], [3.25, 0.79, 0.86], [0.91, 2.42, 9.64], [8.0, 4.12, 0.74], [5.9, 8.58, 7.83], [2.1, 4.71, 7.92], [6.91, 9.63, 0.55]], "Fe": [[6.07, 3.96, 1.5], [6.02, 9.83, 3.75], [0.94, 7.33, 1.32], [6.19, 0.13, 8.92], [4.02, 9.76, 7.73], [4.5, 4.95, 4.79], [3.0, 6.54, 4.33], [10.09, 4.01, 8.76], [8.46, 9.27, 7.51], [2.11, 1.08, 6.22], [6.93, 1.89, 5.3], [2.62, 3.66, 9.86], [1.58, 1.84, 1.44], [4.8, 6.19, 2.45], [7.42, 7.99, 9.32], [8.73, 5.31, 7.13], [5.51, 2.09, 7.37], [3.23, 0.59, 2.93], [5.17, 0.14, 1.45], [4.88, 7.98, 5.96], [7.92, 0.3, 2.27], [4.47, 1.73, 9.49], [3.45, 3.5, 6.34], [8.59, 0.23, 9.8], [3.24, 2.79, 3.88], [0.18, 9.8, 1.46], [6.66, 4.08, 6.5], [1.16, 1.18, 3.96], [7.14, 7.11, 6.77], [6.48, 4.19, 3.96], [6.67, 8.12, 1.91], [9.03, 7.8, 2.84], [9.75, 7.41, 5.78], [5.11, 8.37, 10.11], [7.55, 5.72, 2.32], [2.43, 8.53, 6.15], [10.13, 0.86, 7.96], [0.92, 6.53, 7.71], [8.13, 3.04, 2.68], [6.29, 7.16, 4.0], [4.88, 6.88, 8.36], [6.43, 9.99, 6.45], [7.44, 3.83, 8.91], [8.77, 5.91, 9.41], [9.69, 5.21, 1.47], [5.65, 2.03, 3.15], [4.0, 2.61, 1.49], [0.78, 6.0, 3.69], [2.24, 0.9, 9.1], [0.84, 4.81, 6.02], [9.4, 2.45, 0.71], [8.85, 1.4, 4.29], [4.01, 8.54, 3.64], [3.5, 6.44, 0.45], [1.58, 2.8, 7.63], [1.25, 5.65, 9.93], [2.42, 4.78, 2.17], [0.19, 9.89, 5.7], [7.79, 1.7, 7.88], [9.9, 8.21, 9.55], [3.18, 6.09, 6.69], [3.01, 8.79, 1.34]], "Ti": [[1.26, 8.43, 3.63], [9.5, 2.79, 6.18], [6.84, 1.97, 0.46], [0.45, 3.5, 3.33], [4.4, 0.8, 5.38], [8.03, 8.91, 4.77], [6.28, 5.97, 0.23], [8.5, 5.52, 4.6], [4.69, 4.31, 8.66], [2.31, 8.21, 9.05]]}}, "density": {"method": "The volume that VASP's r²SCAN gave after the learned potential's quench.", "known_error": "Against 31 measured amorphous metals it was 3% high on average, and its root-mean-square error in a change was 9%.", "g_per_cm3": 6.75}}